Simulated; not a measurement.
{"formula": "RbKReH9", "space_group": "Pnma", "property": "band gap", "method": {"name": "HSE06, without phonons or spin–orbit coupling, but for the values that name the coupling", "program": "dft"}, "notes": ["HSE06's band edges were sought on its k-mesh, at points where the ground state's bands lie at or near their edges, and where its own levels pointed to a narrower gap. So a place that symmetry doesn't fix is usually taken from those bands, and is only rough.", "The change that spin–orbit coupling makes to the gap is from HSE06 made self-consistent with it.", "Coordinates of k are in the reciprocal axes of the conventional cell."], "structure": {"cell": {"a": 9.423, "b": 5.678, "c": 11.677}, "sites": [["Rb", "4c", 0.1355, 0.25, 0.0706], ["K", "4c", 0.0422, 0.25, 0.6608], ["Re", "4c", 0.2396, 0.25, 0.3751], ["H", "4c", 0.0644, 0.25, 0.3546], ["H", "4c", 0.3154, 0.25, 0.5054], ["H", "4c", 0.3417, 0.25, 0.2584], ["H", "8d", 0.1341, 0.537, 0.8803], ["H", "8d", 0.1605, 0.0411, 0.4583], ["H", "8d", 0.1904, 0.0336, 0.2834]], "relaxed_in": "r²SCAN", "starting_structure": "a guess, made by putting other elements into another crystal's structure, and relaxing or resizing it with learned potentials"}, "values": {"band_gap_eV": 6.29, "gap_type": "indirect, but nearly direct", "valence_top_at": "near k = (0.5, 0.25, 0)", "conduction_bottom_at": "Γ", "least_direct_gap_eV": 6.31, "least_direct_gap_at": "Γ", "band_gap_with_spin_orbit_eV": 6.17, "least_direct_gap_with_spin_orbit_eV": 6.19}, "ground_state": {"method": "r²SCAN", "program": "dft", "energy_above_hull_meV_per_atom": 10, "band_gap_eV": 5.55, "band_gap_with_spin_orbit_eV": 5.46, "magnetic_order": "none"}, "notes_on_the_results": {"on_the_method": {"known_error": "In our tests on 19 crystals other than halides to which it gave over 6 eV, HSE06 missed the measured gap, mostly an edge of absorption, by 0.65 eV on average, and was usually too narrow."}}, "run_times": {"this_property": ["HSE06 single point with band energies, 2 runs (48 atoms, 8 k-points): 15 s (bands at 3 k-points) and 23 s (bands at 8 k-points) on 16 vCPUs (AMD EPYC).", "HSE06+SOC single point with band energies (48 atoms, 8 k-points, bands at 3 k-points): 97 s on 32 vCPUs (Intel Xeon).", "Together these used 62 vCPU-minutes."]}}